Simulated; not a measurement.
{"material": "amorphous SiO₂/largely crystalline HfO₂ with an oxide layer of 75% Pb and 25% Sr", "family": "dipole layers between amorphous silica and largely crystalline hafnia", "design": {"dopant": "Pb", "codopant": "Sr", "share": 25}, "added_cations_1e14_per_cm2": {"Pb": 5.44, "Sr": 1.81}, "method": "Learned potentials made this structure. NEP89 quenched the two films, and PET-MAD relaxed them, and then, with every mass set to 25 u, melted the middle of the stack at 5000 K, held it at 3200 K for 4.5 ps, cooled it to 1400 K in 9 ps and then to 100 K, and relaxed it. r²SCAN at 500 eV (PAW, Γ point, dipole correction) then relaxed it for up to 12 steps, towards 0.12 eV/Å. Atoms tagged 0 stayed where the potentials put them, and those tagged 2 moved as one body. The undoped stacks' and crystalline oxides' values were calculated beforehand in the DFT code, with the same PAW files. A threshold shift is the vacuum step of a blank, which is the same stack with a layer of HfO₂, less this stack's.", "check_against_measurements": "This method missed its check: for six elements, differences between mean shifts were 0.32 V off, where 0.25 was allowed and predicting no change gives 0.44. That supports a large change's direction, and not its size. The other quantities are unchecked. No measured shift was compared for Pb. Measured with Sr alone, in other stacks: the most negative of five caps of unknown dose (Kirsch et al., Applied Physics Letters, 2008), whose shifts were 0.25 to 0.6 V in size (Sivasubramani et al., VLSI Symposium 2007).", "limits": "There is no silicon channel, gate metal or fixed charge, and the layer was put at the interface by hand. The potentials have no explicit long-range electrostatics. PET-MAD's energies favour large dipoles more than r²SCAN's do, so it probably exaggerates differences between layers. The slab's free faces can set its gap. The melt's height is fixed by an assumed volume for each oxide, which the added thickness mostly repeats.", "note": "This is one small glass. Its step scatters from glass to glass by 0.6 to 1.2 V, depending on the layer, so only the mean of many is a prediction. A state's shares are as the DFT code divides it among the atoms, and another division would give other shares.", "zero_of_the_shifts": "The blank only adds HfO₂ to HfO₂, which should shift nothing, yet its vacuum step lies 0.26 ± 0.05 V from that of the stack with no layer, for an unknown cause. So the zero of these shifts is unsure by about that much, and those from the blank were mostly more negative than the measured ones.", "threshold_shift_of_all_cells_V": {"mean": -1.01, "standard_error": 0.082, "cells": 128, "mean_from_the_stack_with_no_layer": -0.745}, "r2SCAN": {"vacuum_step_hafnia_less_silica_eV": 0.136, "slab_gap_eV": 2.915, "highest_filled_state_shares": {"Si": 0.0, "O": 0.75, "Hf": 0.04, "Pb": 0.21, "Sr": 0.0}, "lowest_empty_state_shares": {"Si": 0.0, "O": 0.42, "Hf": 0.07, "Pb": 0.5, "Sr": 0.0}, "threshold_shift_V": -1.509, "largest_force_left_eV_per_angstrom": 0.161, "dopants": {"Pb": {"effective_coordination_number": 3.89, "oxygen_bond_angstrom": 2.389, "share_of_its_oxygens_on_Si": 0.29, "share_of_its_oxygens_on_Hf": 0.88}, "Sr": {"effective_coordination_number": 5.31, "oxygen_bond_angstrom": 2.539, "share_of_its_oxygens_on_Si": 0.42, "share_of_its_oxygens_on_Hf": 0.67}}, "Si_O_Si_bridges": 43, "oxygens_on_one_Si": 10, "O_O_bonds": 0}, "structure_from_the_learned_potentials": {"cell_angstrom": [10.5, 10.5, 29.0], "elements": "Si Si Si O Si O Si O O O O Si Si Si Si O O Si O Si Si O O Si O Si O O Si O O Si O Si O Si Si O Si Si Si O O O O O O O O Si O O O O Si O O O O O O O O O O O O O O O O O O Hf Hf O O O O O O O O O Hf O O O O O O O O Hf O O O Hf O Hf O O Hf O Hf Hf Hf O O O Hf O O Hf Hf O O Hf O O Hf Hf O O O Hf Hf O O Hf Hf O Hf O O O O Hf Hf O O Hf O O Pb Pb Sr Pb O O O O O Pb O O Pb O Sr Pb", "tags": "1011110001110111010111011010011010000100011100000101010010010000010101112111121121112221222121112212112211222222221122221121211112112121121212211111111111111111", "positions_angstrom": [[2.859, 7.143, 11.074], [4.583, 10.281, 6.025], [5.522, 6.15, 10.888], [0.783, 0.345, 11.063], [8.389, 9.056, 13.249], [8.246, 3.879, 9.998], [7.96, 3.932, 8.411], [3.571, 0.845, 5.268], [2.392, 4.998, 7.53], [2.882, 6.691, 15.489], [5.897, 6.963, 9.557], [8.357, 6.37, 11.775], [2.43, 1.911, 5.784], [5.984, 1.521, 18.881], [4.406, 3.287, 10.288], [3.068, 0.599, 9.793], [4.439, 0.126, 7.628], [1.749, 4.29, 11.383], [9.932, 1.533, 7.284], [9.255, 3.699, 11.254], [9.839, 10.25, 10.685], [4.338, 6.885, 11.776], [4.771, 2.489, 8.806], [2.365, 10.438, 11.144], [5.287, 4.64, 10.419], [3.667, 1.329, 8.43], [3.16, 6.651, 9.567], [2.744, 3.464, 5.356], [8.448, 7.494, 6.582], [8.785, 7.527, 12.791], [6.012, 3.109, 18.468], [3.612, 7.319, 6.312], [1.882, 5.962, 11.701], [7.721, 10.218, 5.844], [0.664, 5.128, 5.664], [2.115, 6.365, 8.361], [6.062, 6.389, 8.051], [8.94, 2.421, 12.137], [2.249, 4.91, 5.905], [8.604, 1.15, 8.137], [9.87, 1.815, 5.68], [2.852, 3.813, 10.273], [10.21, 8.806, 10.056], [8.782, 6.671, 10.241], [9.361, 3.34, 5.342], [0.924, 1.578, 5.215], [7.606, 2.42, 7.952], [9.434, 7.773, 7.86], [8.337, 8.736, 5.542], [9.902, 7.413, 9.328], [4.711, 6.505, 7.191], [4.678, 2.472, 11.666], [7.852, 10.403, 7.456], [9.287, 9.22, 14.564], [9.651, 4.77, 6.086], [9.295, 4.494, 7.659], [0.686, 6.452, 9.118], [6.132, 10.405, 5.499], [3.072, 6.178, 5.256], [9.042, 5.001, 12.265], [4.128, 8.732, 5.726], [7.008, 7.414, 7.276], [8.808, 6.131, 5.752], [6.715, 4.896, 8.04], [2.352, 7.602, 7.322], [6.315, 5.95, 16.187], [8.712, 0.802, 5.1], [2.48, 8.728, 11.204], [2.51, 1.845, 7.412], [9.024, 0.717, 9.648], [6.742, 6.242, 11.95], [0.295, 3.922, 10.759], [8.764, 1.682, 23.826], [3.474, 6.845, 19.767], [2.742, 8.271, 16.873], [10.205, 0.748, 17.938], [0.108, 1.014, 15.49], [8.734, 3.433, 21.872], [5.275, 0.654, 17.677], [4.16, 9.089, 15.602], [1.08, 8.668, 23.9], [4.486, 8.524, 20.283], [8.122, 6.82, 18.573], [0.822, 4.971, 15.192], [4.889, 5.17, 22.356], [8.768, 8.674, 23.836], [8.732, 10.421, 21.88], [4.152, 4.161, 14.265], [6.009, 3.423, 22.06], [3.519, 1.674, 23.838], [8.737, 6.932, 21.87], [2.398, 2.485, 15.363], [0.764, 6.926, 22.07], [3.961, 3.616, 19.233], [8.886, 10.016, 11.988], [10.06, 5.07, 20.103], [3.52, 8.665, 23.826], [7.478, 6.923, 23.452], [8.559, 3.778, 15.624], [10.144, 5.178, 22.357], [7.384, 0.881, 19.327], [6.812, 9.348, 13.447], [7.473, 3.428, 23.452], [3.485, 6.904, 21.878], [6.41, 7.297, 17.528], [2.829, 4.579, 15.655], [10.144, 8.673, 22.369], [3.479, 10.427, 21.881], [3.48, 3.414, 21.872], [3.518, 5.161, 23.832], [10.145, 1.676, 22.364], [1.078, 1.676, 23.894], [1.075, 5.176, 23.89], [7.476, 10.425, 23.46], [9.174, 10.338, 16.245], [1.858, 7.635, 18.802], [0.757, 3.426, 22.074], [2.229, 10.421, 23.469], [6.329, 8.671, 23.884], [0.758, 10.423, 22.086], [9.207, 0.148, 19.584], [5.664, 10.443, 15.843], [6.323, 5.174, 23.881], [10.116, 8.846, 20.163], [8.765, 5.182, 23.823], [0.806, 3.514, 19.634], [3.529, 2.274, 13.526], [7.546, 0.803, 15.853], [4.379, 7.378, 17.934], [2.228, 6.918, 23.463], [10.109, 7.702, 18.509], [0.559, 7.964, 16.644], [4.888, 1.675, 22.362], [2.386, 2.256, 18.931], [6.326, 1.681, 23.885], [10.24, 1.778, 20.28], [3.736, 4.266, 17.366], [4.896, 8.669, 22.359], [1.374, 1.496, 16.973], [6.004, 10.424, 22.075], [6.707, 8.738, 16.309], [2.228, 3.422, 23.461], [6.01, 6.92, 22.061], [4.842, 5.288, 20.13], [6.692, 1.162, 12.478], [0.746, 7.14, 14.471], [5.239, 7.274, 14.306], [7.739, 5.146, 20.159], [2.918, 0.573, 12.504], [2.287, 10.238, 17.167], [5.138, 1.281, 14.33], [2.342, 4.857, 19.708], [1.944, 3.446, 12.73], [6.371, 3.614, 16.025], [4.835, 1.657, 20.089], [8.914, 9.198, 17.961], [3.058, 10.391, 19.662], [0.473, 3.39, 17.665], [10.299, 2.915, 14.117], [9.719, 5.018, 16.824]]}, "structure_after_r2SCAN": {"cell_angstrom": [10.5, 10.5, 29.0], "elements": "Si Si Si O Si O Si O O O O Si Si Si Si O O Si O Si Si O O Si O Si O O Si O O Si O Si O Si Si O Si Si Si O O O O O O O O Si O O O O Si O O O O O O O O O O O O O O O O O O Hf Hf O O O O O O O O O Hf O O O O O O O O Hf O O O Hf O Hf O O Hf O Hf Hf Hf O O O Hf O O Hf Hf O O Hf O O Hf Hf O O O Hf Hf O O Hf Hf O Hf O O O O Hf Hf O O Hf O O Pb Pb Sr Pb O O O O O Pb O O Pb O Sr Pb", "tags": "1011110001110111010111011010011010000100011100000101010010010000010101112111121121112221222121112212112211222222221122221121211112112121121212211111111111111111", "positions_angstrom": [[2.905, 7.153, 11.058], [4.583, 10.281, 6.025], [5.572, 6.196, 10.864], [0.877, 0.379, 11.098], [8.683, 9.066, 13.298], [8.286, 3.891, 9.985], [7.96, 3.932, 8.411], [3.571, 0.845, 5.268], [2.392, 4.998, 7.53], [3.448, 6.666, 15.369], [5.932, 7.02, 9.536], [8.428, 6.403, 11.79], [2.43, 1.911, 5.784], [6.875, 1.649, 18.49], [4.456, 3.346, 10.214], [3.095, 0.587, 9.772], [4.439, 0.126, 7.628], [1.845, 4.273, 11.347], [9.932, 1.533, 7.284], [9.284, 3.707, 11.253], [9.964, 10.263, 10.652], [4.39, 6.911, 11.746], [4.771, 2.489, 8.806], [2.464, 10.446, 11.163], [5.325, 4.707, 10.35], [3.667, 1.329, 8.43], [3.178, 6.676, 9.539], [2.744, 3.464, 5.356], [8.448, 7.494, 6.582], [8.882, 7.504, 12.842], [6.952, 3.233, 18.044], [3.612, 7.319, 6.312], [1.944, 5.942, 11.654], [7.721, 10.218, 5.844], [0.664, 5.128, 5.664], [2.115, 6.365, 8.361], [6.062, 6.389, 8.051], [8.944, 2.415, 12.112], [2.249, 4.91, 5.905], [8.604, 1.15, 8.137], [9.87, 1.815, 5.68], [2.9, 3.851, 10.171], [10.36, 8.856, 9.96], [8.839, 6.756, 10.266], [9.361, 3.34, 5.342], [0.924, 1.578, 5.215], [7.606, 2.42, 7.952], [9.434, 7.773, 7.86], [8.337, 8.736, 5.542], [9.951, 7.449, 9.319], [4.711, 6.505, 7.191], [4.848, 2.512, 11.524], [7.852, 10.403, 7.456], [9.755, 9.224, 14.465], [9.651, 4.77, 6.086], [9.295, 4.494, 7.659], [0.687, 6.432, 9.104], [6.132, 10.405, 5.499], [3.072, 6.178, 5.256], [9.049, 5.001, 12.241], [4.128, 8.732, 5.726], [7.008, 7.414, 7.276], [8.808, 6.131, 5.752], [6.715, 4.896, 8.04], [2.352, 7.602, 7.322], [7.226, 6.236, 16.006], [8.712, 0.802, 5.1], [2.529, 8.733, 11.189], [2.51, 1.845, 7.412], [9.084, 0.716, 9.636], [6.803, 6.291, 11.916], [0.347, 3.891, 10.822], [9.808, 1.874, 23.486], [4.418, 6.965, 19.484], [3.402, 8.284, 16.718], [10.616, 1.201, 17.577], [0.746, 0.831, 15.223], [9.778, 3.625, 21.531], [6.021, 0.836, 17.347], [4.867, 9.088, 15.469], [2.123, 8.86, 23.559], [5.577, 8.644, 19.893], [8.912, 7.045, 18.421], [1.269, 5.04, 14.9], [5.932, 5.362, 22.016], [9.811, 8.866, 23.495], [9.775, 10.613, 21.539], [4.43, 4.23, 14.058], [7.052, 3.616, 21.719], [4.562, 1.867, 23.498], [9.781, 7.124, 21.53], [2.892, 2.468, 15.193], [1.808, 7.119, 21.73], [4.901, 3.751, 18.947], [9.027, 9.962, 11.942], [11.064, 5.348, 19.696], [4.564, 8.857, 23.486], [8.522, 7.115, 23.112], [9.2, 3.668, 15.556], [11.188, 5.37, 22.017], [8.219, 0.917, 18.947], [7.137, 9.416, 13.633], [8.516, 3.62, 23.112], [4.529, 7.096, 21.538], [7.213, 7.538, 17.405], [3.236, 4.555, 15.605], [11.188, 8.865, 22.028], [4.522, 10.619, 21.541], [4.523, 3.607, 21.532], [4.562, 5.353, 23.492], [11.188, 1.868, 22.024], [2.121, 1.868, 23.554], [2.118, 5.368, 23.55], [8.519, 10.617, 23.12], [9.619, 10.465, 16.086], [2.727, 7.758, 18.659], [1.8, 3.618, 21.733], [3.273, 10.614, 23.129], [7.372, 8.863, 23.543], [1.801, 10.615, 21.746], [10.085, 0.313, 19.324], [6.337, 10.492, 15.495], [7.367, 5.366, 23.541], [11.112, 9.064, 19.912], [9.808, 5.374, 23.482], [1.79, 3.686, 19.308], [3.888, 2.321, 13.404], [8.129, 1.025, 15.389], [5.14, 7.434, 17.617], [3.271, 7.11, 23.122], [10.964, 7.741, 18.426], [1.3, 7.779, 16.545], [5.931, 1.867, 22.021], [3.309, 2.398, 18.782], [7.369, 1.873, 23.545], [11.215, 1.94, 19.932], [4.549, 4.327, 17.071], [5.94, 8.861, 22.019], [1.92, 1.463, 16.702], [7.047, 10.617, 21.735], [7.62, 9.141, 16.412], [3.272, 3.614, 23.12], [7.054, 7.112, 21.721], [5.855, 5.439, 19.775], [6.879, 1.1, 12.142], [1.33, 7.195, 14.334], [5.623, 7.074, 14.25], [8.686, 5.181, 19.796], [3.128, 0.564, 12.467], [2.822, 10.239, 17.0], [5.582, 1.358, 14.064], [3.318, 5.028, 19.446], [2.185, 3.381, 12.618], [7.014, 3.763, 15.717], [5.828, 1.862, 19.767], [9.946, 9.343, 17.781], [4.127, 10.544, 19.29], [1.573, 3.631, 17.282], [10.646, 2.745, 13.932], [10.328, 5.028, 16.633]]}, "run_times": ["melt and quench of 2 cells with the learned potential PET-MAD, 64 runs (160 atoms): 2,044 to 4,398 s each on 4 vCPUs (AMD EPYC, Intel Xeon).", "r²SCAN relaxation, 128 runs (160 atoms): 132 to 1,260 s each on 16 vCPUs (AMD EPYC, Intel Xeon).", "HSE06 single point, 4 runs (160 atoms): 402 to 963 s each on 16 vCPUs (AMD EPYC, Intel Xeon)."]}